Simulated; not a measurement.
{"formula": "UTaB4", "space_group": "P6/mmm", "property": "relaxed structure and formation energy", "method": {"name": "r²SCAN", "program": "dft", "known_error": "On compounds of Pa to Cm in our tests, with or without rVV10, it missed over 50 measured formation enthalpies by 0.07 to 0.08 eV per atom and 147 volumes by 2.2% on average. Its competing phases and elements may have used any of our builds. Put on one zero, their energies agreed within 0.13 meV per atom in nine of ten, but about one magnetic run in fifty ended in another state."}, "notes": ["A learned potential took the relaxation's first steps, and DFT finished it. No distortion of lower symmetry was looked for, except any that an order of spins or orbitals brings, so the crystal may be unstable against one.", "The values with spin–orbit coupling rest on a further run, with no atom moved and the spins started along c. All the others leave it out. With Pa to Cm we haven't tested the coupling's effect on the formation energy against measurement, and it can differ much between functionals and between programs.", "The hull is built from a list of measured and predicted phases of these elements, in the same method. Most of those were relaxed by a learned potential and then loosely by DFT, which in a few left the potential's cell as it was.", "In our tests the cohesive energies of 22 transition metals missed by 0.4 eV per atom on average, and a compound carries its elements' errors in proportion.", "In our tests the cohesive energies of Th to Cm missed by up to 1 eV per atom.", "The states at the Fermi level are averaged over about 0.1 eV.", "Our list of phases has no other structure of this formula, so none was compared.", "A partly filled 5f shell has several states in r²SCAN, and a calculation can end in one that is up to 0.1 eV per atom above the lowest, with another gap and another ranking of the magnetic orders. In our tests, r²SCAN's volumes for metals with moments on uranium ran from 4% too small to 7% too large.", "The moments on uranium are the spins alone, without the orbital moment, which opposes the spin and is usually as large or larger. The real moments on uranium, and their order, may be quite different, and in many such metals they vanish.", "Uranium has no stable isotope, so this crystal is radioactive.", "DFT can miss strong correlation in the 5f bands of uranium, so the real states at the Fermi level may be quite different.", "r²SCAN can give a metal moments that are too large, or that the real one lacks, and can choose the wrong order."], "caution": "Some of these results are doubtful; see the notes after them.", "structure": {"cell": {"a": 3.082, "c": 7.37}, "sites": [["U", "1a", 0, 0, 0], ["Ta", "1b", 0, 0, 0.5], ["B", "4h", "1/3", "2/3", 0.2738]], "relaxed_in": "r²SCAN", "before_relaxation": {"source": "a calculated one, made by putting other elements into a structure from the Materials Project or the Crystallography Open Database and relaxing it with the learned potential PET-OMat", "space_group": "P6/mmm", "cell": {"a": 3.064, "c": 7.399}, "sites": [["U", "1a", 0, 0, 0], ["Ta", "1b", 0, 0, 0.5], ["B", "4h", "1/3", "2/3", 0.2715]]}}, "values": {"formation_energy_eV_per_atom": -0.778, "energy_above_hull_meV_per_atom": 0, "cohesive_energy_eV_per_atom": 7.14, "band_gap_eV": 0.0, "states_at_fermi_level_per_eV_per_atom": 0.36, "unenhanced_sommerfeld_coefficient_mJ_per_K2_per_mol_of_atoms": 0.84, "density_g_per_cm3": 12.66, "volume_Å3_per_atom": 10.1, "magnetic_order": "antiferromagnetic", "kind_of_order_is_decided_in_this_method": false, "net_moment_μB_per_formula_unit": 0.0, "formation_energy_with_spin_orbit_eV_per_atom": -0.794, "band_gap_with_spin_orbit_eV": 0.0, "states_at_fermi_level_with_spin_orbit_per_eV_per_atom": 0.35, "dimensions_of_bonding": 3, "is_polar": false, "nearest_neighbours_Å": {"B–B": 1.78, "Ta–B": 2.44, "U–B": 2.69}, "neighbours": {"U": "12 B at 2.69 Å, 6 U at 3.08 Å and 2 Ta at 3.68 Å", "Ta": "12 B at 2.44 Å, 6 Ta at 3.08 Å and 2 U at 3.68 Å", "B": "3 B at 1.78 Å, 3 Ta at 2.44 Å and 3 U at 2.69 Å"}, "lowest_mixture_of_other_formulas": [{"formula": "UB4", "space_group": "P4/mbm", "share_of_atoms": 0.417, "formation_energy_eV_per_atom": -0.564, "structure_is_from": "the Materials Project"}, {"formula": "TaB", "space_group": "Cmcm", "share_of_atoms": 0.333, "formation_energy_eV_per_atom": -0.884, "structure_is_from": "the Materials Project"}, {"formula": "UB2", "space_group": "P6/mmm", "share_of_atoms": 0.25, "formation_energy_eV_per_atom": -0.597, "structure_is_from": "the Materials Project"}], "energy_above_that_mixture_meV_per_atom": -99}, "notes_on_the_results": {"notes": ["The formation energy is relative to α-U, bcc Ta and α-rhombohedral B.", "The relaxed crystal is itself among the listed phases, one built by analogy with a form of DyTaB₄.", "The magnetic order is undecided, since the lowest states are too close to rank with confidence."]}, "run_times": {"relaxation_and_ground_state": ["r²SCAN single point, 9 runs: from 5 s (6 atoms, 720 k-points, light settings) to 20 s (12 atoms, 360 k-points, spin-polarised, light settings) on 4 vCPUs (Intel Xeon), summing to 96 s.", "r²SCAN single point, 6 runs (spin-polarised): from 7 s (12 atoms, 432 k-points, light settings) to 22 s (24 atoms, 216 k-points, light settings) on 16 vCPUs (Intel Xeon), summing to 88 s.", "r²SCAN relaxation (6 atoms, 720 k-points, spin-polarised, 6 steps): 61 s on 4 vCPUs (Intel Xeon).", "r²SCAN single point with band energies (12 atoms, 1,024 k-points, bands at 164 k-points, spin-polarised): 17 s on 16 vCPUs (Intel Xeon).", "r²SCAN single point with density of states (12 atoms, 200 k-points, 1,600-point k-mesh for the density of states, spin-polarised): 22 s on 16 vCPUs (Intel Xeon).", "r²SCAN+SOC single point with density of states (12 atoms, 200 k-points, 1,600-point k-mesh for the density of states): 22 s on 16 vCPUs (Intel Xeon).", "Together these used 50 vCPU-minutes."]}}